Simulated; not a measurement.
{"formula": "Cu4(NH3)(CN2)2", "space_group": "P6_3mc", "property": "band gap", "method": {"name": "HSE06, without phonons or spin–orbit coupling, but for the values that name the coupling", "program": "dft", "known_error": "In our tests on 80 compounds of Cu or Ag, HSE06 missed the measured gap by 0.35 eV on average, and was usually too narrow."}, "notes": ["HSE06's band edges were sought on its k-mesh, at points where the ground state's bands lie at or near their edges, and where its own levels pointed to a narrower gap. So a place that symmetry doesn't fix is usually taken from those bands, and is only rough.", "Coordinates of k are in the reciprocal axes of the conventional cell."], "values": {"band_gap_eV": 3.1, "gap_type": "indirect", "valence_top_at": "Γ", "conduction_bottom_at": "near k = (0.12, 0, 0)", "least_direct_gap_eV": 3.14, "least_direct_gap_at": "near k = (0.07, 0.06, 0)", "band_gap_with_spin_orbit_eV": 3.06}, "structure": {"cell": {"a": 5.616, "c": 10.948}, "sites": [["Cu", "2b", "1/3", "2/3", 0], ["Cu", "6c", 0.1678, 0.8322, 0.4826], ["C", "2a", 0, 0, 0.1874], ["C", "2b", "1/3", "2/3", 0.2758], ["N", "2a", 0, 0, 0.0704], ["N", "2a", 0, 0, 0.296], ["N", "2b", "1/3", "2/3", 0.1681], ["N", "2b", "1/3", "2/3", 0.3927], ["N", "2b", "1/3", "2/3", 0.8228], ["H", "6c", 0.2355, 0.7645, 0.7893]], "relaxed_in": "r²SCAN", "starting_structure": "a calculated one from the Open Quantum Materials Database"}, "ground_state": {"method": "r²SCAN", "program": "dft", "energy_above_hull_meV_per_atom": 180, "band_gap_eV": 2.1, "magnetic_order": "none"}, "notes_on_the_results": {"notes": ["At their nearest, the two edges' k-points lie 0.16 Å⁻¹ apart.", "The gap with spin–orbit coupling is HSE06's, less the 0.04 eV that the coupling takes from the gap in r²SCAN on this structure."]}, "run_times": {"this_property": ["HSE06 single point with band energies (28 atoms, 48 k-points, bands at 6 k-points): 60 s on 16 vCPUs (AMD EPYC).", "r²SCAN+SOC single point with band energies (28 atoms, 48 k-points, with a search for the band edges over many further k-points): 52 s on 16 vCPUs (AMD EPYC).", "Together these used 30 vCPU-minutes.", "Of these, the runs added for a study of the band edges with spin–orbit coupling (methods run: r²SCAN+SOC) used 14 vCPU-minutes.", "A calculation may also rest on runs that weren't added for it."]}}